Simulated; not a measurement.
{"formula": "LaY2In2", "space_group": "P-1", "property": "magnetic ground state among collinear orders", "method": {"name": "r²SCAN", "program": "dft", "known_error": "On metals with no moment on V to Ni or in an f shell in our tests, it told rightly whether a magnet has a net moment or is an antiferromagnet in 4 of 7, gave moments to 7 of 18 that have no magnetic order, and made weak magnets' moments several times too large. Its competing phases and elements may have used any of our builds. Put on one zero, their energies agreed within 0.13 meV per atom in nine of ten, but about one magnetic run in fifty ended in another state."}, "notes": ["The moments are spins alone, and a site's is that within a sphere whose radius is about 0.4 of its atom's shortest bond.", "A label such as Y1 counts that element's sites, in the structure's order.", "r²SCAN can give a metal moments that are too large, or that the real one lacks, and can choose the wrong order."], "caution": "Some of these results are doubtful; see the notes after them.", "structure": {"cell": {"a": 6.522, "b": 6.626, "c": 8.197, "alpha": 76.18, "beta": 72.17, "gamma": 64.55}, "sites": [["La", "2i", 0.0969, 0.3749, 0.2496], ["Y", "2i", 0.2823, 0.9799, 0.9294], ["Y", "2i", 0.471, 0.7684, 0.4769], ["In", "2i", 0.0277, 0.8563, 0.3441], ["In", "2i", 0.4075, 0.4741, 0.855]], "relaxed_in": "r²SCAN", "starting_structure": "a calculated one from the Alexandria database"}, "values": {"magnetic_order": "antiferromagnetic", "kind_of_order_is_decided_in_this_method": true, "net_moment_μB_per_formula_unit": 0.0, "site_moments_μB": {"La": [0.11, -0.11], "Y1": [0.21, -0.21]}, "list_of_orders": [{"order": "the ground state's order (spins opposed in all of the Y1–Y1 pairs at 3.40 Å, all of the La–Y1 pairs at 4.13 Å, half of the La–La pairs at 4.42 Å, none of the Y1–Y1 pairs at 5.74 Å and all of the La–Y1 pairs at 5.84 Å)", "energy_meV_per_magnetic_atom": -4.7}, {"order": "spins opposed in all of the Y2–Y2 pairs at 3.37 Å, none of the Y1–Y1 pairs at 3.40 Å and all at 5.74 Å", "energy_meV_per_magnetic_atom": -4.6}, {"order": "spins opposed in none of the Y2–Y2 pairs at 3.37 Å, all of the Y1–Y1 pairs at 3.40 Å and none at 5.74 Å", "energy_meV_per_magnetic_atom": -4.6}, {"order": "parallel spins", "energy_meV_per_magnetic_atom": 0}]}, "ground_state": {"method": "r²SCAN", "program": "dft", "energy_above_hull_meV_per_atom": 112}, "notes_on_the_results": {"notes": ["By their coarse meshes of k-points, the list's energies can be several meV off.", "Spins are opposed in all of the Y1–Y1 pairs at 3.42 Å and in none at 3.51 Å.", "This is the lowest state found from 40 collinear starts. The list's distances and energies, per magnetic atom, are from rougher runs with fewer k-points, on the structure relaxed from parallel spins. With the two compared states relaxed and with the full k-points, this state lies 6.0 meV per magnetic atom below parallel spins. The list leaves out further states, from −0.2 up. The atoms that count as magnetic here are all of the La and half of the Y."]}}